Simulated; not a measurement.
{"formula": "MgHf4Co5", "space_group": "P4/mmm", "property": "altermagnetism and spin splitting", "method": {"name": "r²SCAN", "program": "dft", "known_error": "Its classing of a given order agreed with a second analysis for all 137 antiferromagnets in our tests, so it is as sure as the calculated order and structure."}, "notes": ["The values leave out spin–orbit coupling.", "The remaining notes are on the crystal's structure and ground state.", "r²SCAN puts the magnetic metals Cr, Fe and Co too low in energy beside many of their compounds, so one that has been made can seem unstable, most of all where that element is among its competing phases.", "r²SCAN can give a metal moments that are too large, or that the real one lacks, and can choose the wrong order."], "caution": "The crystal's structure or ground state is in some doubt; see the notes after the results.", "values": {"is_altermagnet": false, "largest_spin_moment_within_a_sphere_μB": 1.43}, "structure": {"cell": {"a": 3.164, "c": 15.585}, "sites": [["Mg", "1a", 0, 0, 0], ["Hf", "2g", 0, 0, 0.1938], ["Hf", "2g", 0, 0, 0.3979], ["Co", "1d", 0.5, 0.5, 0.5], ["Co", "2h", 0.5, 0.5, 0.1037], ["Co", "2h", 0.5, 0.5, 0.298]], "relaxed_in": "r²SCAN", "starting_structure": "a calculated one from the Alexandria database"}, "ground_state": {"method": "r²SCAN", "program": "dft", "energy_above_hull_meV_per_atom": 28, "magnetic_order": "antiferromagnetic", "kind_of_order_is_decided_in_this_method": false}, "notes_on_the_results": {"notes": ["In the calculated order, spins are parallel out to 3.16 Å, and opposed in all of the Co2–Co2 pairs at 3.23 Å and in none of the Co2–Co3 pairs at 4.38 Å. An element's sites are numbered as they come in the structure. The real crystal's pattern can be another.", "It isn't an altermagnet, since a translation takes one spin's atoms to the other's, which makes the two spins' bands the same at every k-point. None of the orders that were searched is one.", "The remaining notes are on the crystal's structure and ground state.", "The magnetic order is undecided, since the lowest states are too close to rank with confidence."]}}